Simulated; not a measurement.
{"formula": "Bi2TeSeBr2", "space_group": "P3m1", "property": "effective masses", "method": {"name": "r²SCAN+rVV10 without spin–orbit coupling or phonons, as the bare bands' conductivity masses, averaged over each edge's carriers at 300 K", "program": "The DFT code and BoltzTraP2 26.3.1", "known_error": "In our tests on two lead chalcogenides, of whose gaps spin–orbit coupling takes much, masses without it were about four times the measured ones or more."}, "notes": ["A carrier's mass is the harmonic mean over directions.", "The distance to the next band is the least at one k-point, among the states within 0.1 eV of the edge.", "Coordinates of k are in the reciprocal axes of the conventional cell.", "The remaining notes are on the crystal's structure and ground state.", "The ground state's two gaps alone don't show whether spin–orbit coupling has inverted the bands.", "Without spin–orbit coupling, the gap in r²SCAN+rVV10 of a compound of Pb, Bi or Po can be far wider than the real one, as it is in PbTe and Bi₂Te₃.", "With spin–orbit coupling a gap in r²SCAN+rVV10 is usually too narrow, unless the bands are inverted, so it needn't be nearer the real one than the gap without."], "caution": "Some of these results are doubtful; see the notes after them.", "values": {"electron_mass_mₑ": 0.45, "electron_masses_by_direction_mₑ": {"in the ab plane": 0.31, "along c": 5.0}, "electron_density_of_states_mass_mₑ": 0.6, "effective_density_of_conduction_states_at_300_K_per_cm3": 1.2e+19, "conduction_bottom_at": "Γ", "distance_to_the_next_conduction_band_eV": 0.7, "hole_mass_mₑ": 1.2, "hole_masses_by_direction_mₑ": {"in the ab plane": 1.1, "along c": 1.7}, "hole_density_of_states_mass_mₑ": 2.6, "effective_density_of_valence_states_at_300_K_per_cm3": 1.1e+20, "valence_top_at": "near k = (0.07, 0, 0)", "distance_to_the_next_valence_band_eV": 0.32}, "structure": {"cell": {"a": 4.204, "c": 13.073}, "sites": [["Bi", "1a", 0, 0, 0], ["Bi", "1b", "1/3", "2/3", 0.4808], ["Te", "1a", 0, 0, 0.6167], ["Se", "1b", "1/3", "2/3", 0.1145], ["Br", "1c", "2/3", "1/3", 0.3358], ["Br", "1c", "2/3", "1/3", 0.8541]], "relaxed_in": "r²SCAN+rVV10", "starting_structure": "a calculated one from the Open Quantum Materials Database"}, "ground_state": {"method": "r²SCAN+rVV10", "program": "dft", "energy_above_hull_meV_per_atom": 9, "magnetic_order": "none"}, "notes_on_the_results": {"notes": ["Spin–orbit coupling, which is left out, takes much of HSE06's gap, so the real masses may be far from these, and even several times lighter."]}, "run_times": {"this_property": ["r²SCAN+rVV10 single point with band energies, 2 runs (6 atoms, 72 k-points): 7 s (bands at 1 k-point) and 15 s (bands at 50 k-points) on 4 vCPUs (Intel Xeon).", "r²SCAN+rVV10 single point with band energies, 4 runs (6 atoms, 72 k-points): from 5 s (bands at 149 k-points) to 32 s (bands at 320 k-points) on 16 vCPUs (Intel Xeon), summing to 65 s.", "BoltzTraP2, band interpolation and Boltzmann transport (6 atoms, 4 bands, 311 irreducible k-points): 6 s on 4 vCPUs (AMD EPYC).", "Together these used 19 vCPU-minutes."]}}